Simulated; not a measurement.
{"formula": "Ba2SiSe3S", "space_group": "P2_1/m", "property": "spin–orbit splittings at the band edges", "method": {"name": "r²SCAN with spin–orbit coupling", "program": "dft", "known_error": "In our tests on 11 semiconductors with no atom heavier than tellurium, r²SCAN's split-off energies were typically 5% under the measured ones (in Carrier and Wei, arXiv:cond-mat/0403409), while its gaps are usually too narrow, and its spin splittings have had only one test against measurement (Sakano et al., arXiv:1205.3005)."}, "notes": ["The bands, and so the gap, were made self-consistent with spin–orbit coupling, with no atom moved.", "The crystal has an inversion, which with time reversal keeps every level twofold, so no band's spins are split.", "Coordinates of k are in the reciprocal axes of the conventional cell.", "The remaining notes are on the crystal's structure and ground state.", "The gap in r²SCAN+rVV10 is typically 20 to 30% too narrow, by our tests."], "structure": {"cell": {"a": 6.8, "b": 7.019, "c": 9.12, "beta": 109.69}, "sites": [["Ba", "2e", 0.1975, 0.25, 0.4131], ["Ba", "2e", 0.2879, 0.25, 0.9593], ["Si", "2e", 0.6997, 0.25, 0.791], ["Se", "2e", 0.9063, 0.25, 0.6395], ["Se", "4f", 0.4849, 0.505, 0.7239], ["S", "2e", 0.8578, 0.25, 0.036]], "relaxed_in": "r²SCAN+rVV10", "starting_structure": "a calculated one, made by putting other elements into a structure from the Materials Project or the Crystallography Open Database and relaxing it with the learned potential PET-OMat"}, "values": {"r²SCAN_gap_without_the_coupling_eV": 2.91, "r²SCAN_gap_with_the_coupling_eV": 2.88, "valence_top_at": "Γ", "conduction_bottom_at": "near k = (0.44, 0, −0.04)", "valence_spin_splitting_meV": 0, "valence_spin_splitting_coefficient_α_eV_Å": 0, "conduction_spin_splitting_meV": 0, "conduction_spin_splitting_coefficient_α_eV_Å": 0}, "ground_state": {"method": "r²SCAN+rVV10", "program": "dft", "energy_above_hull_meV_per_atom": 27, "magnetic_order": "none"}, "notes_on_the_results": {"notes": ["Without the coupling, neither edge is a threefold level that lies clear of the other bands, so no split-off energy is given."]}, "run_times": {"this_property": ["r²SCAN single point, 2 runs (14 atoms): 11 s (24 k-points) and 24 s (96 k-points) on 4 vCPUs (AMD EPYC).", "r²SCAN single point with band energies (14 atoms, 24 k-points, bands at 85 k-points): 15 s on 16 vCPUs (AMD EPYC).", "r²SCAN single point with band energies, 3 runs (14 atoms, 24 k-points): from 15 s (bands at 10 k-points) to 23 s (bands at 24 k-points) on 4 vCPUs (AMD EPYC), summing to 57 s.", "r²SCAN+SOC single point with band energies (14 atoms, 24 k-points, with a search for the band edges over many further k-points): 27 s on 16 vCPUs (AMD EPYC).", "Together these used 17 vCPU-minutes."]}}